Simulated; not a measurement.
{"formula": "Cu15Ti2V3S20", "space_group": "P-42m", "property": "band gap", "method": {"name": "HSE06, without phonons or spin–orbit coupling", "program": "dft", "known_error": "In our tests HSE06 left no gap in two magnets that are measured to have one of about 1 eV or more."}, "notes": ["The calculation keeps the crystal's symmetry, so it could miss a gap that needs orbitals or charges to order, or atoms to pair."], "caution": "Some of these results are doubtful; see the notes after them.", "structure": {"cell": {"a": 5.405, "c": 27.049}, "sites": [["Cu", "1a", 0, 0, 0], ["Cu", "2f", 0.5, 0, 0.5], ["Cu", "2g", 0, 0, 0.2025], ["Cu", "2g", 0, 0, 0.4008], ["Cu", "4m", 0, 0.5, 0.1009], ["Cu", "4m", 0, 0.5, 0.3014], ["Ti", "2g", 0, 0, 0.1014], ["V", "1c", 0, 0, 0.5], ["V", "2g", 0, 0, 0.3016], ["S", "4n", 0.2349, 0.2349, 0.2547], ["S", "4n", 0.2357, 0.2357, 0.4531], ["S", "4n", 0.2361, 0.2361, 0.6516], ["S", "4n", 0.2403, 0.2403, 0.0524], ["S", "4n", 0.2416, 0.2416, 0.8501]], "relaxed_in": "r²SCAN", "starting_structure": "a guess, made by putting other elements into another crystal's structure, and relaxing or resizing it with learned potentials"}, "values": {"band_gap_eV": 0.0, "sizes_of_the_largest_moments_within_atomic_spheres_μB": {"Cu": 0.16, "S": 0.11}}, "ground_state": {"method": "r²SCAN", "program": "dft", "energy_above_hull_meV_per_atom": 8, "band_gap_eV": 0.0, "magnetic_order": "ferromagnetic", "kind_of_order_is_decided_in_this_method": false}, "notes_on_the_results": {"notes": ["It isn't counted as a half-metal in HSE06: the majority spin has a gap of 2.08 eV, but the Fermi level lies at or beyond its lower edge.", "HSE06's run for the gap ends with other moments than the ground state's: the net moment per formula unit goes from 1.16 to 2.00 μB.", "The remaining notes are on the crystal's structure and ground state.", "The magnetic order is undecided, since the lowest states are too close to rank with confidence. DFT often gives a metal weak moments that the real one lacks, so this one's may not be real.", "The ground state's Fermi level lies about 0.4 eV below a gap of about 0.9 eV, with 2 holes between them for every 40 atoms."]}, "run_times": {"this_property": ["HSE06 single point with band energies (40 atoms, 9 k-points, bands at 12 k-points, spin-polarised): 4.0 min on 32 vCPUs (Intel Xeon).", "PBEsol+U single point (40 atoms, 9 k-points, spin-polarised): 31 s on 4 vCPUs (Intel Xeon).", "HSE06 single point (40 atoms, 9 k-points, spin-polarised): 62 s on 16 vCPUs (AMD EPYC).", "Together these used 2.5 vCPU-hours."]}}